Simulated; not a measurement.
{"formula": "Li3Ag(NO3)4", "space_group": "R32", "property": "band gap", "method": {"name": "HSE06, without phonons or spin–orbit coupling, but for the values that name the coupling", "program": "dft", "known_error": "In our tests on crystals other than halides to which it gave 4 to 6 eV, HSE06 missed 14 measured band gaps by 0.4 eV on average, nearly always too narrow, and 28 edges of absorption by as much, either way."}, "notes": ["HSE06's band edges were sought on its k-mesh, at points where the ground state's bands lie at or near their edges, and where its own levels pointed to a narrower gap. So a place that symmetry doesn't fix is usually taken from those bands, and is only rough.", "Coordinates of k are in the reciprocal axes of the conventional cell."], "structure": {"cell": {"a": 9.645, "c": 7.784}, "sites": [["Li", "9d", 0.5349, 0, 0], ["Ag", "3a", 0, 0, 0], ["N", "3b", 0, 0, 0.5], ["N", "9e", 0.4622, 0, 0.5], ["O", "9e", 0.5917, 0, 0.5], ["O", "9e", 0.8703, 0, 0.5], ["O", "18f", -0.0003, 0.2046, 0.8146]], "relaxed_in": "r²SCAN", "starting_structure": "a calculated one from the Alexandria database"}, "values": {"band_gap_eV": 4.1, "gap_type": "indirect", "valence_top_at": "near k = (0, 1, 0.09)", "conduction_bottom_at": "zone-boundary point k = (0, 1, 0.5)", "least_direct_gap_eV": 4.13, "least_direct_gap_at": "near k = (0, 1, 0.29)", "band_gap_with_spin_orbit_eV": 4.02}, "ground_state": {"method": "r²SCAN", "program": "dft", "energy_above_hull_meV_per_atom": 10, "band_gap_eV": 2.68, "magnetic_order": "none"}, "notes_on_the_results": {"notes": ["The gap with spin–orbit coupling is HSE06's, less the 0.08 eV that the coupling takes from the gap in r²SCAN on this structure."]}, "run_times": {"this_property": ["HSE06 single point with band energies (20 atoms, 54 k-points, bands at 4 k-points): 41 s on 16 vCPUs (Intel Xeon).", "r²SCAN+SOC single point with band energies (20 atoms, 54 k-points, with a search for the band edges over many further k-points): 39 s on 16 vCPUs (Intel Xeon).", "Together these used 21 vCPU-minutes.", "Of these, the runs added for a study of the band edges with spin–orbit coupling (methods run: r²SCAN+SOC) used 10 vCPU-minutes.", "A calculation may also rest on runs that weren't added for it."]}}